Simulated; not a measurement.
{"formula": "Ba2SrZn2", "space_group": "P4/mbm", "property": "orbital make-up of the electronic states", "method": {"name": "r²SCAN, with Löwdin's projections of the states", "program": "our DFT code", "known_error": "In our tests on 61 crystals, our DFT code and VASP agreed within 0.05 eV on a centre and 1 point on a share nine times in ten, but another choice of orbitals often changes a share by 10 to 60% of itself, and typically moves a centre by 0.1 eV, or by 0.3 for an early metal's d and 0.7 for a metal's p."}, "notes": ["Our DFT code projects the states on free atoms' orbitals, made orthogonal by Löwdin's method, and our own script averages over energy, so counts and shares are approximate.", "A shell's centre is the mean energy of the middle 80% of its filled states, over all its element's atoms, and its marks are the means around their 10% and 90% points. Its count includes its share of the bonds, so a formally empty shell has one too.", "In our tests against measurement (in arXiv:1505.05245 and arXiv:2007.11150), r²SCAN put the d states of Zn and Cd 1.6 to 3.2 eV too high.", "Energies are from the Fermi level, and states are counted down to −17 eV. A shell may have gaps between its marks, so its centre is a mean and needn't be a level. Weight in a distant band can pull a mark far out, and the centre too.", "Densities of states are of both spins, and are converged to about 5%, except beside narrow peaks and in dips. Those at the Fermi level are averaged over about 0.1 eV, so beside a steep edge they take in its tail.", "The rest of the states lies in shells that aren't named, such as most elements' outer s, or in no orbital, as between the atoms. Most metals' empty p shells aren't projected on, so their neighbours' counts and shares take in part of that weight.", "The empty d shells of Ba and Sr are projected on for the shares, and not for the counts.", "The d shells of Ba and Sr are wide enough to take in part of the neighbours' states, so their weight at the Fermi level can be too high.", "These states are calculated without spin–orbit coupling, which would split Ba 5p."], "caution": "The crystal's structure or ground state is in some doubt; see the notes after the results.", "values": {"filled_shells": {"Ba 5p": {"electrons_per_atom": 6.0, "centre_eV": -14.22, "lower_mark_eV": -14.4, "upper_mark_eV": -14.1}, "Zn 3d": {"electrons_per_atom": 10.0, "centre_eV": -7.22, "lower_mark_eV": -7.3, "upper_mark_eV": -7.2}}, "states_at_the_fermi_level_per_eV_per_atom": 0.69, "mean_states_per_eV_per_atom_in_ranges_from_the_fermi_level": {"−1.5 to 0 eV": 0.67, "−0.3 to 0 eV": 1.07, "0 to 0.3 eV": 0.79, "0 to 1.5 eV": 1.16}, "shares_at_the_fermi_level_percent": {"Ba 5d": 52, "Sr 4d": 16, "the rest": 32}, "states_at_the_fermi_level_per_eV_per_atom_of_its_element": {"Ba 5d": 0.9, "Sr 4d": 0.54, "Zn 3d": 0.003}}, "structure": {"cell": {"a": 9.37, "c": 4.423}, "sites": [["Ba", "4g", 0.1518, 0.6518, 0], ["Sr", "2b", 0, 0, 0.5], ["Zn", "4h", 0.3626, 0.8626, 0.5]], "relaxed_in": "r²SCAN", "starting_structure": "a calculated one from the Alexandria database"}, "ground_state": {"method": "r²SCAN", "program": "our DFT code", "energy_above_hull_meV_per_atom": 68, "magnetic_order": "antiferromagnetic"}, "notes_on_the_results": {"notes": ["Within 1.5 eV of the Fermi level the density of states, per eV and atom and averaged over about 0.1 eV, is highest (1.39) at +1.00 eV. Within 1.5 eV of the Fermi level it is lowest (0.20) at −1.40 eV.", "The remaining notes are on the crystal's structure and ground state.", "Only some starts reach its moments, and DFT often gives such a metal moments that the real one lacks, so this one's may not be real."]}, "run_times": {"this_property": ["Our DFT code, r²SCAN single point with density of states, 2 runs (20 atoms, 4×4×4 k-mesh, 392-point k-mesh for the density of states, spin-polarised): 3.3 to 3.7 min each on 16 vCPUs (Intel Xeon).", "Of these, the runs added for the analysis of the shells (methods run: r²SCAN) used 53 vCPU-minutes.", "Of these, the runs added for the analysis of the Fermi level (methods run: r²SCAN) used 59 vCPU-minutes.", "A calculation may also rest on runs that weren't added for it."]}}